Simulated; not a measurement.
{"formula": "Ag2SnSbS4", "space_group": "Pmn2_1", "property": "Mössbauer parameters", "of": {"nucleus": "121Sb"}, "method": {"name": "r²SCAN+rVV10", "program": "dft", "known_error": "In our tests its isomer shifts missed 16 measured ones by 0.5 mm/s on average, and its quadrupole couplings missed 83 measured ones of various elements, three of them Sb's, by 10% in the median."}, "notes": ["The parameters are for atoms at rest. Velocities are for the γ ray of 37.13 keV. The coupling is eQVzz, for the ground level's tabulated quadrupole moment Q of −543 mb (Stone, IAEA, INDC(NDS)-0833, 2021).", "The isomer shift is against InSb, from the density at the nucleus by a straight line that is fitted to the measured shifts of 16 sites. In our tests that line put InSb itself at +0.47 mm/s, and not at zero. How well it ranks similar crystals hasn't been tested.", "Spin–orbit coupling is left out, which can move the gradients at and beside Sn and Sb. In our tests it moved some heavy elements' by next to nothing, and Bi's in Bi₂Se₃ by over half."], "caution": "The crystal's structure or ground state is in some doubt; see the notes after the results.", "structure": {"cell": {"a": 10.796, "b": 5.54, "c": 5.574}, "sites": [["Ag", "4b", 0.2503, 0.2387, 0], ["Sn", "2a", 0, 0.259, 0.5183], ["Sb", "2a", 0, 0.742, 0.0093], ["S", "2a", 0, 0.2881, 0.0314], ["S", "2a", 0, 0.7591, 0.5586], ["S", "4b", 0.2507, 0.2517, 0.5168]], "relaxed_in": "r²SCAN+rVV10", "starting_structure": "a calculated one from the Alexandria database"}, "values": {"sites": {"Sb": {"isomer_shift_mm_per_s": -5.33, "quadrupole_coupling_mm_per_s": -3.62, "Vzz_1e21_V_per_m2": 8.25, "asymmetry": 0.75, "Vzz_axis": "at 42° to its shortest bond (to S)"}}}, "ground_state": {"method": "r²SCAN+rVV10", "program": "dft", "energy_above_hull_meV_per_atom": 93, "magnetic_order": "none"}, "notes_on_the_results": {"notes": ["By Löwdin's projections, Sb's valence shell holds 1.81 s and 2.44 p electrons, of which the p orbital along the axis of Vzz holds 0.75 electrons, and the two across it 0.84 each on average. These counts move charge from anions to cations, so they compare only between sites with like neighbours, and to about 0.03 electron. In our tests an imbalance of under 0.2 electron followed the gradient poorly. In a few test crystals an s electron was worth about −19 mm/s of shift, and a p electron +1.", "The remaining notes are on the crystal's structure and ground state.", "The crystal's relaxation moved far from the starting structure.", "Started from a learned potential's guess instead, DFT relaxes the crystal into another form, with space group Pmn2_1 and 22.80 Å³ per atom, which is 4 meV per atom lower."]}, "run_times": {"this_property": ["r²SCAN+rVV10 single point with electric field gradients, 2 runs (16 atoms): 20 s (294 k-points) and 30 s (576 k-points) on 16 vCPUs.", "r²SCAN+rVV10 single point (16 atoms, 294 k-points): 30 s on 16 vCPUs (AMD EPYC).", "Together these used 21 vCPU-minutes."]}}